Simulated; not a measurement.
{"formula": "Ca2ScRh4As3", "space_group": "P-4m2", "property": "surface energy and work function", "of": {"face": "(0 0 1)", "terminations": ["As, with 2 Rh at 1.43 Å beneath it as cut", "Ca, with Rh at 1.25 Å beneath it as cut"]}, "method": {"name": "r²SCAN on a slab", "program": "dft", "known_error": "In our r²SCAN tests, work functions were 0.2 eV too low on average and up to 0.7 (37 faces of 16 crystals), and five elements' mean surface energies within 21% of measurement; compounds' are untested."}, "notes": ["The surface stress is rough: in our test on one face of a metal, it went from 0.8 to 1.9 N/m with the mesh and the thickness.", "The cut breaks 24.2 Ca–As (3.09 Å) and 6.1 Rh–As (2.40 Å) bonds per nm², for the two new faces together.", "The slab's two sides differ, so its energy and stress are their means, and any pair of numbers is in the order of the terminations.", "The slab is bare and stoichiometric. A learned potential (PET-OMat) chose its cut and starting positions, from which r²SCAN relaxed it, with its middle held. A reconstruction may have been missed, and no other thickness was tried."], "structure": {"cell": {"a": 4.063, "c": 10.961}, "sites": [["Ca", "2g", 0, 0.5, 0.2643], ["Sc", "1a", 0, 0, 0], ["Rh", "1c", 0.5, 0.5, 0.5], ["Rh", "1d", 0, 0, 0.5], ["Rh", "2g", 0, 0.5, 0.8501], ["As", "1b", 0.5, 0.5, 0], ["As", "2g", 0, 0.5, 0.6309]], "relaxed_in": "r²SCAN", "starting_structure": "a calculated one from the Alexandria database", "slab": {"atoms": 10, "thickness_A": 11.0, "surface_cell": {"a": 4.06, "b": 4.06, "gamma": 90.0}}}, "values": {"mean_surface_energy_J_per_m2": 1.27, "work_function_eV": [4.45, 2.76], "mean_tensile_surface_stress_averaged_over_directions_N_per_m": 0.7, "outer_atoms_move_out_from_slab_middle_A": [{"As": -0.14}, {"Ca": -0.14}]}, "ground_state": {"method": "r²SCAN", "program": "dft", "energy_above_hull_meV_per_atom": 39, "magnetic_order": "none"}, "notes_on_the_results": {"notes": ["Another cut of this face gives 1.16 J/m², as the mean of its two sides."]}, "run_times": {"this_property": ["The learned potential PET-OMat, first guess at the structure, which DFT may not use (10 atoms): 11 s on 4 vCPUs (AMD EPYC).", "The learned potential PET-OMat, screening and relaxations of candidate slabs, 3 runs (at most 112 atoms): from 30 s (1 face) to 4.4 min (13 faces) on 16 vCPUs (AMD EPYC), summing to 5.5 min.", "r²SCAN relaxation in a fixed cell, 4 runs (cell with vacuum): from 19 s (10 atoms, 81 k-points, 4 steps) to 1.8 min (50 atoms, 21 k-points, 5 steps) on 16 vCPUs, summing to 3.7 min.", "r²SCAN single point, 7 runs: from 16 s (10 atoms, 1,176 k-points) to 2.6 min (20 atoms, 588 k-points) on 16 vCPUs, summing to 8.7 min.", "r²SCAN single point (10 atoms, 196 k-points, cell with vacuum): 80 s on 4 vCPUs (Intel Xeon).", "Together these used 4.9 vCPU-hours.", "These runs were for 4 cuts of its faces together."]}}